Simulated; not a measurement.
{"formula": "NdRh3Si2", "space_group": "Imma", "property": "plasma frequency and Fermi velocity", "method": {"name": "r²SCAN", "program": "Our DFT code and BoltzTraP2 26.3.1", "known_error": "In our tests on 28 metals, its plasma frequencies missed the measured ones by 13% in the median and were mostly too high, most of all in the magnets Fe and FeSn, at 1.7 and 2.6 times the measured."}, "notes": ["BoltzTraP2 interpolated the bands from 497 irreducible k-points. The sums over the Fermi surface are at 300 K, without spin–orbit coupling. The plasma frequency is Drude's, unscreened. All electrons are taken to have one mean free path λ, which isn't calculated. Correlations that make electrons heavier are left out.", "The remaining notes are on the crystal's structure and ground state.", "Nd is calculated as trivalent, with its 4f electrons held in the core, so their moment and levels are left out. Its PAW file is pslibrary's, regenerated with an added f projector that was set by agreement with VASP."], "caution": "The crystal's structure or ground state is in some doubt; see the notes after the results.", "values": {"plasma_frequency_eV": 2.86, "rms_fermi_velocity_1e5_m_per_s": 5.69, "resistivity_times_mean_free_path_1e-16_ohm_m2": 36.0, "lowest_plasma_frequency_eV": 2.18, "highest_plasma_frequency_eV": 3.8, "resistivity_times_mean_free_path_along_best_axis_1e-16_ohm_m2": 22.5, "resistivity_times_mean_free_path_along_worst_axis_1e-16_ohm_m2": 53.7}, "structure": {"cell": {"a": 7.145, "b": 9.707, "c": 5.584}, "sites": [["Nd", "4e", 0, 0.25, 0.712], ["Rh", "4c", 0.25, 0.25, 0.25], ["Rh", "8f", 0.2834, 0, 0], ["Si", "8h", 0, 0.0778, 0.1979]], "relaxed_in": "r²SCAN", "starting_structure": "a calculated one from the Materials Project"}, "ground_state": {"method": "r²SCAN", "program": "our DFT code", "energy_above_hull_meV_per_atom": 0, "magnetic_order_without_4f_moments": "none"}, "notes_on_the_results": {"notes": ["The plasma frequency is 3.80 eV along a, 2.29 along b and 2.18 along c, with a root mean square of 2.86. On their own k-mesh, these sums have 0.16 states per eV and atom at the Fermi level.", "The resistivity times λ is 22.5 × 10⁻¹⁶ Ω m² along a, 49.2 along b and 53.7 along c, with a harmonic mean of 36.0.", "The remaining notes are on the crystal's structure and ground state.", "Learned potentials relaxed some other structures of this formula and put them higher, and DFT didn't calculate them, so one may still be lower."]}, "run_times": {"this_property": ["Our DFT code, r²SCAN single point with band energies, 5 runs (12 atoms, 240 k-points): from 9 s (bands at 89 k-points) to 26 s (bands at 497 k-points) on 16 vCPUs (AMD EPYC), summing to 84 s.", "BoltzTraP2, band interpolation and Boltzmann transport, 3 runs (12 atoms, 4 bands): from 5 s (89 irreducible k-points) to 6 s (497 irreducible k-points) on 4 vCPUs (AMD EPYC), summing to 17 s.", "Together these used 24 vCPU-minutes."]}}